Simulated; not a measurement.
{"formula": "K3Tl3NiBr8", "space_group": "R-3m", "property": "effective masses", "method": {"name": "r²SCAN+U+rVV10 without spin–orbit coupling or phonons, as the bare bands' conductivity masses, averaged over each edge's carriers at 300 K", "program": "The DFT code and BoltzTraP2 26.3.1"}, "notes": ["A carrier's mass is the harmonic mean over directions.", "The distance to the next band is the least at one k-point, among the states within 0.1 eV of the edge.", "The masses are averaged over magnetic domains.", "Spin–orbit coupling on its heavy atoms can change the masses markedly.", "The moments are held in their order, which a real crystal may have lost at 300 K. Another order, even of nearly the same energy, can halve or double a heavy mass.", "These masses can depend strongly on the U, and with the same U two codes differed by a quarter in one of our tests. Real carriers in such a crystal may hop as small polarons, which are left out.", "The remaining notes are on the crystal's structure and ground state.", "In our tests on five chlorides and bromides, the gap in r²SCAN with a U was up to 1.5 eV too narrow.", "r²SCAN+U+rVV10 can choose the wrong magnetic order, or give one to a crystal that really has none."], "caution": "Some of these results are doubtful; see the notes after them.", "values": {"electron_mass_mₑ": 7.5, "electron_masses_by_direction_mₑ": {"in the ab plane": 8.8, "along c": 5.8}, "electron_density_of_states_mass_mₑ": 5.3, "effective_density_of_conduction_states_at_300_K_per_cm3": 3.1e+20, "distance_to_the_next_conduction_band_of_its_spin_eV": 0.0, "hole_mass_mₑ": 1.1, "hole_masses_by_direction_mₑ": {"in the ab plane": 2.2, "along c": 0.56}, "hole_density_of_states_mass_mₑ": 1.2, "effective_density_of_valence_states_at_300_K_per_cm3": 3.3e+19, "distance_to_the_next_valence_band_of_its_spin_eV": 0.09}, "structure": {"cell": {"a": 9.089, "c": 22.697}, "sites": [["K", "9d", 0.5, 0, 0.5], ["Tl", "9e", 0.5, 0, 0], ["Ni", "3b", 0, 0, 0.5], ["Br", "6c", 0, 0, 0.2472], ["Br", "18h", 0.1361, 0.8639, 0.5666]], "relaxed_in": "r²SCAN+U+rVV10 (U = 2.4 eV on Ni)", "starting_structure": "a calculated one from the Alexandria database"}, "ground_state": {"method": "r²SCAN+U+rVV10", "program": "dft", "energy_above_hull_meV_per_atom": 57, "magnetic_order": "antiferromagnetic", "kind_of_order_is_decided_in_this_method": false}, "notes_on_the_results": {"notes": ["The magnetic cell is twice as large as the crystal's primitive cell. That folds the bands, so the next band can be the same one, brought from another wavevector.", "The remaining notes are on the crystal's structure and ground state.", "The magnetic order is undecided, since the lowest states are too close to rank with confidence. The spins lie 9.1 Å or more apart and hardly couple, so they would be paramagnetic at all but the lowest temperatures.", "The gap depends on the order: in r²SCAN+U+rVV10 and on the same k-points, another state, with a net moment of 2.0 μB per formula unit, has a gap that is 0.06 eV narrower."], "on_the_method": {"known_error": "We have no test on magnets or on bands as narrow as its electrons', whose masses depend strongly on the functional and the U, and whose real carriers often hop as small polarons."}}, "run_times": {"this_property": ["r²SCAN+U+rVV10 single point with band energies, 5 runs (30 atoms, 32 k-points, spin-polarised): from 68 s (bands at 22 k-points) to 11 min (bands at 320 k-points) on 16 vCPUs (Intel Xeon), summing to 28 min.", "BoltzTraP2, band interpolation and Boltzmann transport (30 atoms, 16 bands, 404 irreducible k-points): 4 s on 4 vCPUs (AMD EPYC).", "Together these used 7.4 vCPU-hours."]}}